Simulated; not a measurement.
{"material": "amorphous C₆₄Si₃₆ at 2.152 g/cm³", "family": "covalent amorphous films", "design": {"base": "Si", "second": "C", "second_percent": 64, "third": null, "third_percent": 0, "fourth": null, "fourth_percent": 0, "packing": 79}, "nominal_atomic_percent": {"C": 64.0, "Si": 36.0}, "method": "One cell of this glass, which learned potentials quenched from the melt and DFT then relaxed. One cell's values scatter about the glass's. Springs hindered gas molecules from forming while it was hot, and where there is Si they also hinder any O from bonding to C or H. The density is an input. So fast a quench leaves far more dangling bonds than a real film has, and the composition may really crystallise or unmix. VASP then calculated the cells in r²SCAN+rVV10 at one k-point, without spin. A cell counts as relaxed if no force is over 0.15 eV/Å. A learned potential proposes how the ions follow a strain or a field, and directions in which it slides are pinned. That can leave one cell's modulus a fifth too high. The moduli are Voigt's averages, an upper bound. Neighbours are counted within 0.4 Å of the sum of their covalent radii but not across four-membered rings, and their means are over the atoms other than hydrogen. The mean bond length averages each kind of bond's median, and leaves out bonds to hydrogen. The formation energy is from the elements' crystals and molecules, whose runs had their own cutoff and k-meshes, with no correction. The electrons' responses are plain r²SCAN's. The spectrum is of independent electrons on a finer mesh, with the empty bands raised by HSE06's shift. The index is at 633 nm, from ε∞ in a finite field, with that spectrum's dispersion. A defect's absorption can pull a cell's index below √ε∞.", "check_against_measurements": {"summary": "Against measurements on deposited films, at their measured densities, this method's mean error, and its root-mean-square error in a change, were: Young's modulus 15% high and 31% (9 cases, and 4 with no value); index 31% high and 76% (10 cases, and 7 with no value); dielectric constant κ 4% low and 23% (13 cases, and 1 with no value). Over amorphous materials of all sorts, they were 1% high and 2% for 50 bond lengths, and 1% high and 13% for 53 coordination numbers. The index did no better than predicting no change. No formation energy or thermal conductivity was compared.", "properties": {"Young's modulus": {"bar": "missed, with an error in a change of 31%, against a bar of 22% and 143% for predicting no change", "least_change_taken_as_resolved": "37%"}, "dielectric constant κ": {"bar": "missed, with an error in a change of 23%, against a bar of 15% and 40% for predicting no change", "least_change_taken_as_resolved": "27%"}, "mean bond length": {"bar": "missed, with an error in a change of 2.7% among films, against a bar of 2% and 22% for predicting no change", "least_change_taken_as_resolved": "4%"}, "mean coordination number": {"bar": "missed, with an error in a change of 13% (15% among films), against a bar of 10% and 69% for predicting no change", "least_change_taken_as_resolved": "17%"}}, "failed": {"refractive index": "an error in a change of 76%, against a bar of 3.5% and 18% for predicting no change"}}, "atoms_in_the_cell": {"C": 64, "Si": 36}, "density_g_per_cm3": 2.152, "youngs_modulus_gpa": 163.716, "mean_coordination": 3.42, "mean_bond_length_angstrom": 1.805, "formation_energy_ev_per_atom": 0.486, "pressure_gpa": -3.298, "bulk_modulus_gpa": 87.358, "shear_modulus_gpa": 68.924, "hse06_gap_between_levels_at_gamma_ev": 0.384, "failures": ["It gave no response to a field. Its gap in r²SCAN is under 0.25 eV, which is too narrow for a finite field."], "structure_from_the_learned_potential": {"cubic_cell_side_angstrom": 11.115, "positions_angstrom": {"C": [[3.655, 4.599, 1.757], [7.74, 6.721, 5.957], [4.802, 9.274, 0.813], [4.883, 9.914, 9.432], [8.108, 7.017, 2.973], [4.568, 10.902, 8.471], [7.04, 6.159, 8.79], [10.404, 3.843, 2.179], [3.479, 6.151, 9.902], [0.366, 1.241, 10.847], [6.83, 4.831, 0.772], [0.115, 8.664, 5.493], [2.721, 9.873, 2.023], [3.84, 1.507, 6.38], [4.316, 9.997, 10.754], [10.575, 2.418, 10.692], [5.399, 11.052, 7.33], [3.195, 10.895, 10.955], [0.422, 10.441, 2.593], [2.11, 3.786, 6.96], [7.378, 7.881, 10.98], [8.694, 1.43, 2.44], [2.745, 0.676, 9.888], [1.638, 1.578, 10.008], [3.392, 2.184, 5.242], [5.686, 2.346, 4.424], [1.713, 4.098, 3.791], [5.726, 8.864, 8.949], [6.512, 6.107, 5.918], [10.506, 9.878, 10.674], [10.486, 5.51, 4.912], [9.107, 2.645, 10.902], [4.314, 2.679, 4.311], [2.523, 4.21, 1.064], [3.49, 0.694, 8.685], [2.51, 10.905, 1.056], [10.727, 3.634, 10.065], [1.078, 7.271, 8.415], [1.63, 2.728, 9.15], [3.958, 9.169, 1.945], [0.451, 7.414, 9.628], [10.731, 0.017, 10.171], [3.162, 1.583, 7.642], [6.082, 1.383, 5.416], [7.661, 10.885, 6.471], [8.956, 0.45, 3.125], [5.572, 6.724, 2.813], [1.63, 9.578, 2.901], [9.262, 3.98, 10.08], [10.884, 5.778, 6.36], [0.867, 4.052, 9.394], [7.282, 3.983, 1.736], [5.105, 0.905, 6.342], [3.868, 5.549, 4.994], [9.468, 8.389, 7.893], [6.591, 9.005, 7.861], [2.327, 2.679, 7.928], [8.692, 7.253, 10.92], [7.45, 0.995, 5.767], [8.283, 3.911, 4.522], [10.412, 9.748, 5.444], [6.854, 7.423, 2.562], [4.616, 6.389, 10.626], [6.568, 10.263, 7.166]], "Si": [[9.847, 0.607, 8.597], [10.967, 7.492, 6.987], [1.008, 7.024, 0.234], [3.543, 5.073, 6.795], [1.759, 3.006, 5.283], [2.077, 5.088, 10.591], [5.103, 5.619, 1.146], [8.057, 5.434, 10.314], [10.922, 9.169, 1.265], [8.666, 5.985, 4.549], [8.097, 2.275, 9.359], [10.084, 3.82, 4.062], [1.155, 3.261, 2.169], [5.61, 5.623, 4.374], [0.452, 4.498, 7.495], [3.396, 7.412, 5.241], [9.336, 10.088, 6.981], [9.375, 7.377, 1.638], [1.439, 8.193, 4.225], [1.062, 0.832, 1.495], [6.557, 8.705, 1.169], [4.252, 7.931, 3.232], [10.421, 10.917, 4.001], [6.715, 3.701, 3.596], [9.923, 8.29, 9.728], [7.838, 7.54, 7.604], [6.029, 7.315, 9.869], [2.879, 6.816, 8.194], [10.912, 1.819, 5.095], [3.511, 4.264, 3.613], [0.813, 5.873, 3.738], [5.907, 5.37, 7.487], [8.536, 2.52, 5.769], [10.851, 5.652, 1.703], [8.839, 2.998, 1.519], [10.266, 2.497, 7.301]]}}, "structure_relaxed_by_dft": {"cubic_cell_side_angstrom": 11.115, "positions_angstrom": {"C": [[3.697, 4.622, 1.773], [7.77, 6.674, 5.996], [4.76, 9.234, 0.765], [4.874, 9.89, 9.399], [8.118, 7.102, 3.004], [4.567, 10.885, 8.444], [7.083, 6.165, 8.792], [10.416, 3.814, 2.176], [3.54, 6.157, 9.847], [0.361, 1.235, 10.836], [6.872, 4.857, 0.764], [0.075, 8.66, 5.481], [2.643, 9.819, 1.935], [3.827, 1.474, 6.339], [4.273, 9.952, 10.72], [10.578, 2.406, 10.665], [5.401, 11.039, 7.306], [3.17, 10.869, 10.922], [0.374, 10.565, 2.617], [2.085, 3.779, 6.94], [7.362, 7.881, 11.022], [8.66, 1.423, 2.406], [2.742, 0.661, 9.861], [1.641, 1.568, 9.988], [3.383, 2.156, 5.205], [5.693, 2.357, 4.408], [1.711, 4.096, 3.777], [5.738, 8.861, 8.924], [6.512, 6.099, 5.934], [10.616, 9.836, 10.736], [10.509, 5.502, 4.915], [9.099, 2.623, 10.81], [4.315, 2.669, 4.292], [2.583, 4.213, 1.055], [3.485, 0.672, 8.653], [2.485, 10.899, 1.034], [10.776, 3.668, 10.128], [1.093, 7.342, 8.426], [1.645, 2.71, 9.137], [3.873, 9.11, 1.883], [0.441, 7.353, 9.653], [10.769, 11.094, 10.211], [3.138, 1.547, 7.602], [6.085, 1.383, 5.393], [7.676, 10.907, 6.45], [8.935, 0.497, 3.166], [5.592, 6.761, 2.808], [1.473, 9.478, 2.744], [9.357, 4.055, 10.145], [10.844, 5.789, 6.404], [0.91, 4.041, 9.408], [7.301, 3.964, 1.71], [5.106, 0.897, 6.315], [3.87, 5.574, 4.982], [9.475, 8.422, 7.926], [6.6, 9.002, 7.82], [2.332, 2.655, 7.903], [8.697, 7.29, 10.981], [7.456, 1.014, 5.747], [8.266, 3.989, 4.507], [10.382, 9.77, 5.449], [6.866, 7.501, 2.573], [4.646, 6.411, 10.619], [6.572, 10.253, 7.124]], "Si": [[9.789, 0.57, 8.67], [10.96, 7.526, 7.008], [1.058, 6.893, 0.231], [3.527, 5.049, 6.762], [1.746, 2.999, 5.27], [2.165, 5.043, 10.542], [5.158, 5.638, 1.139], [8.118, 5.462, 10.347], [11.035, 9.167, 1.38], [8.678, 5.989, 4.536], [7.967, 1.948, 9.448], [10.077, 3.805, 4.07], [1.175, 3.282, 2.142], [5.636, 5.625, 4.363], [0.435, 4.487, 7.542], [3.32, 7.451, 5.26], [9.348, 10.122, 7.007], [9.423, 7.401, 1.696], [1.355, 8.148, 4.175], [1.06, 0.876, 1.499], [6.569, 8.819, 1.187], [4.221, 7.93, 3.209], [10.4, 10.988, 4.05], [6.718, 3.693, 3.546], [9.942, 8.291, 9.767], [7.865, 7.548, 7.63], [6.05, 7.317, 9.85], [2.882, 6.838, 8.16], [10.855, 1.873, 5.236], [3.518, 4.269, 3.616], [0.804, 5.858, 3.713], [5.925, 5.34, 7.511], [8.471, 2.624, 5.8], [10.833, 5.634, 1.711], [8.866, 2.978, 1.464], [10.077, 2.591, 7.462]]}}, "run_times": ["melt and quenches on learned NEPs in LAMMPS, and an anneal on PET-MAD-S 1.6, 6 runs (100 atoms): 2,375 to 4,227 s each on 4 vCPUs (AMD EPYC, Intel Xeon).", "r²SCAN+rVV10 relaxation in VASP, 5 runs (100 atoms): 275 to 1,174 s each on 16 vCPUs (AMD EPYC, Intel Xeon).", "r²SCAN response to a field in VASP, 2 runs (100 atoms): 1,627 to 1,936 s each on 16 vCPUs (AMD EPYC).", "a step, with no result, 2 runs: 8,304 to 9,721 s each on 16 vCPUs (AMD EPYC).", "r²SCAN+rVV10 force constants in VASP (100 atoms): 788 s on 16 vCPUs (Intel Xeon).", "r²SCAN+rVV10 elastic constants in VASP, 5 runs (100 atoms): 887 to 1,320 s each on 16 vCPUs (AMD EPYC, Intel Xeon).", "HSE06 levels in VASP, 3 runs (100 atoms): 72 to 142 s each on 16 vCPUs (AMD EPYC, Intel Xeon).", "r²SCAN optical spectrum in VASP, 3 runs (100 atoms): 331 to 810 s each on 16 vCPUs (AMD EPYC, Intel Xeon).", "r²SCAN response to a field in VASP, with no result: 42 s on 16 vCPUs (AMD EPYC)."]}